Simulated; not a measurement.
{"formula": "CaF2", "space_group": "Fm-3m", "property": "sound speeds, the Debye temperature, and rough estimates of the thermal conductivity", "method": {"name": "Christoffel's equation for sound, starting from the crystal as relaxed in LDA", "program": "dft", "run_in": "LDA", "by_quantity": ["Debye temperature, longitudinal speed of sound, transverse speed of sound: LDA, from the elastic constants"], "in_general": "The elastic constants, from strained cells in the ground state's own method, give the speeds and the Debye temperature. Cahill's model gives the conductivity of a glass, and Slack's formula a rough one for the crystal, with no scattering calculated and the anharmonicity guessed from Poisson's ratio. In our test on 51 measured crystals, with r²SCAN's elastic constants, Slack's was typically off by a factor of 2.6, either way. The ground state's own program gives the stresses. Our own scripts fit the elastic constants to them, and apply the published formulas."}, "values": {"longitudinal_sound_speed_of_a_polycrystal_in_km/s": 6.92, "shear_sound_speed_of_a_polycrystal_in_km/s": 3.71, "Debye_mean_of_the_sound_speeds_in_km/s": 4.13, "highest_sound_speed_in_any_direction_in_km/s": 7.37, "lowest_sound_speed_in_any_direction_in_km/s": 3.36, "acoustic_impedance_of_a_polycrystal_in_MRayl": 23.8, "Debye_temperature_from_the_elastic_constants_in_K": 528, "least_lattice_thermal_conductivity_at_300_K_by_Cahill's_model_in_W/(m_K)": 1.2, "lattice_thermal_conductivity_at_300_K_by_Slack's_formula_in_W/(m_K)": 14.3}, "structure": {"cell": {"a": 5.326}, "sites": [["Ca", "4a", 0, 0, 0], ["F", "8c", 0.25, 0.25, 0.25]], "relaxed_in": "LDA", "starting_structure": "a measured one from the Crystallography Open Database"}, "notes_on_the_results": {"notes": ["Sound, from the elastic constants by the DFT code's LDA: in a polycrystal 6.92 km/s lengthwise and 3.71 in shear, from a bulk modulus of 102 GPa, a shear modulus of 47.3 GPa and a density of 3.43 g/cm³. Its acoustic impedance is 23.8 MRayl.", "The three waves' speeds in km/s are 7.37, 3.36 and 3.36 along a. Over all directions they range from 3.36 to 7.37.", "Debye temperature: 528 K, from a mean speed of 4.13 km/s, which is over the single crystal's directions and weights the slowest waves most.", "Cahill's model gives 1.20 W/(m K) at 300 K for the conductivity that its lattice would have as a glass, which is roughly the least that it could have.", "Slack's formula gives 14 W/(m K) at 300 K, for 3 atoms in the primitive cell and a Grüneisen parameter of 1.76, which is only guessed from Poisson's ratio, 0.30. No scattering of phonons was calculated."]}, "run_times": {"this_calculation": ["LDA relaxation in a fixed cell for the elastic constants, 2 runs (3 atoms, 8×8×8 k-mesh, 3 steps): 3 s each on 4 vCPUs (Intel Xeon)."]}}